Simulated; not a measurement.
{"formula": "Hf5Si4", "space_group": "P4_12_12", "property": "Bader charges", "method": {"name": "r²SCAN, with Bader's analysis of the density", "program": "our DFT code", "known_error": "In our tests on over 100 crystals, our DFT code's and VASP's mean charges of an element differed by 0.01 e in the median, and by about 0.3 e at most, in perchlorates, where our DFT code's match a calculation with all the electrons."}, "notes": ["Sites are numbered by element in the order of the structure's list, and are given only where an element's atoms differ by 0.05 e or more.", "A Bader charge is not an oxidation state: in a salt it's usually smaller, and in an alloy it also counts how the atoms share the space.", "Our own script averages the atoms' charges, and gives any maximum of the density on a bond between two like atoms of a non-metal or metalloid to those atoms.", "Electrons between the atoms, as in an electride, count as an atom's unless the density has a maximum there.", "The values leave out spin–orbit coupling."], "caution": "The crystal's structure or ground state is in some doubt; see the notes after the results.", "values": {"mean_charges_e": {"Hf": 1.31, "Si": -1.64}, "charges_of_unlike_sites_e": {"Hf1": 1.15, "Hf2": 1.28, "Hf3": 1.43}, "mean_basin_volumes_Å3": {"Hf": 14.8, "Si": 21.2}}, "structure": {"cell": {"a": 7.036, "c": 12.838}, "sites": [["Hf", "4a", 0.1745, 0.1745, 0], ["Hf", "8b", 0.0007, 0.8533, 0.1235], ["Hf", "8b", 0.002, 0.6524, 0.7165], ["Si", "8b", 0.0484, 0.3016, 0.8132], ["Si", "8b", 0.1464, 0.7958, 0.9271]], "relaxed_in": "r²SCAN", "starting_structure": "a calculated one from the Materials Project"}, "ground_state": {"method": "r²SCAN", "program": "our DFT code", "energy_above_hull_meV_per_atom": 6, "magnetic_order": "none"}, "notes_on_the_results": {"notes": ["The remaining notes are on the crystal's structure and ground state.", "Learned potentials relaxed some other structures of this formula and put them higher, and DFT didn't calculate them, so one may still be lower."]}, "run_times": {"this_property": ["Our DFT code, r²SCAN single point with Bader charges (36 atoms, 150 k-points): 82 s on 16 vCPUs (AMD EPYC)."]}}